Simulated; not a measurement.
{"material": "amorphous Zn₄₆Sn₂₆Ga₁₇In₁₁ oxide", "family": "amorphous oxide semiconductors", "design": {"base": "Zn", "second": "In", "second_percent": 11, "third": "Sn", "third_percent": 26, "fourth": "Ga", "fourth_percent": 17}, "nominal_atomic_percent": {"Ga": 7.08, "In": 4.58, "O": 58.33, "Sn": 10.83, "Zn": 19.17}, "method": "One cell of this glass, which learned potentials quenched from the melt and DFT then relaxed. One cell's values scatter about the glass's. Springs kept the hot anions from pairing. So fast a quench leaves more disorder than a real glass has, and the composition may really crystallise or unmix. VASP then calculated the cells in r²SCAN+rVV10 at one k-point, without spin. A cell counts as relaxed if no force is over 0.15 eV/Å. A learned potential proposes how the ions follow a strain or a field, and directions in which it slides are pinned. That can leave one cell's modulus a fifth too high. The moduli are Voigt's averages, an upper bound. Neighbours are counted within 1.32 times the cation's usual distance to its three nearest anions, and their means are over the cations. The mean bond length averages each kind of bond's median. The formation energy is from the elements' crystals and molecules, whose runs had their own cutoff and k-meshes, with no correction. The electrons' responses are plain r²SCAN's. The spectrum is of independent electrons on a finer mesh, with the empty bands raised by HSE06's shift. Tauc's line is fitted where α is 30,000 to 200,000 per cm, and no gap is given where it ends well below the cells' lowest transitions. The index is at 633 nm, from ε∞ in a finite field, with that spectrum's dispersion.", "check_against_measurements": {"summary": "Against measurements on dense films and bulk glasses of oxides and oxynitrides, this method's mean error, and its root-mean-square error in a change, were: density 1% low and 5% (45 cases); Young's modulus 18% low and 21% (29 cases); index 1% high and 3% (34 cases); dielectric constant κ 3% low and 37% (76 cases); Tauc gap 13% low and 23% (31 cases, and 1 with no value). Over amorphous materials of all sorts, they were 1% high and 2% for 50 bond lengths, and 1% high and 13% for 53 coordination numbers. No formation energy or thermal conductivity was compared.", "properties": {"density": {"bar": "met", "least_change_taken_as_resolved": "12%"}, "Young's modulus": {"bar": "missed, with an error in a change of 21% (23% among films), against a bar of 11% and 64% for predicting no change", "least_change_taken_as_resolved": "26%"}, "refractive index": {"bar": "missed, with an error in a change of 4.1% among films, against a bar of 3.5% and 19% for predicting no change", "least_change_taken_as_resolved": "7%"}, "dielectric constant κ": {"bar": "missed, with an error in a change of 37% (45% among films), against a bar of 15% and 90% for predicting no change", "least_change_taken_as_resolved": "57%"}, "mean bond length": {"bar": "missed, with an error in a change of 2.7% among films, against a bar of 2% and 22% for predicting no change", "least_change_taken_as_resolved": "4%"}, "mean coordination number": {"bar": "missed, with an error in a change of 13% (15% among films), against a bar of 10% and 69% for predicting no change", "least_change_taken_as_resolved": "17%"}}}, "atoms_in_the_cell": {"Ga": 8, "In": 4, "O": 60, "Sn": 11, "Zn": 20}, "density_g_per_cm3": 5.891, "youngs_modulus_gpa": 97.345, "mean_coordination": 4.791, "mean_bond_length_angstrom": 2.022, "formation_energy_ev_per_atom": -1.716, "bulk_modulus_gpa": 108.558, "shear_modulus_gpa": 36.039, "failures": [], "structure_from_the_learned_potential": {"cubic_cell_side_angstrom": 10.936, "positions_angstrom": {"Ga": [[4.895, 7.141, 5.878], [2.912, 1.243, 3.218], [7.137, 0.788, 0.44], [4.535, 6.696, 0.681], [4.77, 10.353, 4.592], [9.67, 5.31, 10.644], [3.731, 4.005, 1.871], [8.841, 9.437, 2.234]], "In": [[6.493, 4.129, 0.06], [10.286, 9.404, 7.151], [8.433, 2.843, 8.546], [10.115, 1.232, 2.357]], "O": [[7.117, 4.308, 8.99], [1.431, 2.22, 6.372], [3.455, 0.707, 4.888], [1.572, 4.299, 4.522], [3.651, 10.715, 7.294], [9.893, 7.297, 6.304], [5.84, 10.39, 0.0], [6.145, 2.259, 0.985], [3.107, 6.386, 10.45], [10.257, 1.979, 8.29], [1.911, 3.121, 9.184], [6.064, 0.073, 5.812], [8.934, 8.533, 3.828], [10.28, 3.944, 6.102], [5.167, 1.575, 8.696], [3.446, 7.561, 7.059], [1.391, 7.425, 4.619], [10.635, 10.052, 2.555], [7.354, 5.788, 3.499], [4.055, 2.868, 3.29], [5.889, 9.064, 8.492], [7.17, 2.419, 4.185], [10.837, 1.533, 0.387], [7.563, 2.32, 6.796], [8.538, 10.217, 6.33], [2.924, 10.725, 2.098], [0.42, 4.63, 0.691], [10.116, 4.53, 9.002], [1.882, 8.007, 1.802], [5.749, 7.048, 10.299], [9.79, 1.089, 4.587], [4.865, 3.398, 6.265], [8.372, 4.679, 0.806], [0.235, 9.807, 10.78], [6.611, 7.879, 5.623], [7.755, 5.389, 6.237], [5.467, 6.168, 7.614], [10.07, 3.295, 3.036], [8.312, 1.354, 10.076], [8.333, 8.663, 0.629], [3.462, 8.914, 9.727], [4.66, 4.097, 9.827], [9.948, 5.906, 3.951], [3.097, 0.525, 10.153], [0.864, 9.83, 5.729], [4.311, 5.96, 4.544], [2.892, 2.826, 0.796], [4.71, 7.825, 2.097], [10.547, 6.89, 0.329], [8.754, 6.779, 9.316], [0.297, 8.044, 8.686], [4.039, 8.674, 4.76], [5.185, 5.1, 1.494], [1.199, 1.912, 3.187], [8.251, 0.268, 1.877], [9.074, 9.857, 9.003], [1.145, 5.461, 7.236], [2.513, 5.372, 2.214], [5.564, 10.863, 3.018], [0.706, 10.745, 8.297]], "Sn": [[9.796, 8.376, 10.16], [4.559, 10.568, 9.099], [0.591, 3.52, 7.75], [0.415, 5.805, 5.363], [3.671, 2.389, 9.898], [10.246, 0.505, 9.695], [0.164, 2.615, 4.838], [7.936, 0.965, 5.411], [8.323, 6.869, 4.923], [1.508, 6.396, 0.75], [4.348, 7.365, 8.813]], "Zn": [[2.392, 8.688, 5.947], [2.999, 7.46, 3.38], [4.624, 9.906, 1.614], [10.457, 6.36, 8.055], [1.675, 9.457, 9.359], [5.29, 4.177, 7.988], [5.883, 1.856, 2.913], [6.852, 9.419, 6.828], [1.89, 0.388, 6.743], [6.914, 3.798, 5.579], [0.014, 8.896, 4.151], [7.466, 6.037, 8.04], [1.349, 9.867, 1.464], [1.062, 2.949, 0.004], [5.64, 6.346, 3.145], [8.789, 4.72, 2.758], [0.893, 4.125, 2.604], [6.792, 8.723, 10.349], [4.705, 1.431, 6.61], [3.58, 4.114, 4.948]]}}, "structure_relaxed_by_dft": {"cubic_cell_side_angstrom": 10.897, "positions_angstrom": {"Ga": [[4.868, 7.104, 5.856], [2.911, 1.245, 3.209], [7.097, 0.782, 0.424], [4.51, 6.665, 0.675], [4.776, 10.303, 4.568], [9.615, 5.302, 10.618], [3.711, 3.995, 1.884], [8.793, 9.408, 2.236]], "In": [[6.456, 4.131, 0.049], [10.259, 9.363, 7.123], [8.41, 2.85, 8.494], [10.081, 1.23, 2.353]], "O": [[7.093, 4.303, 8.954], [1.465, 2.237, 6.346], [3.454, 0.698, 4.888], [1.564, 4.293, 4.493], [3.622, 10.609, 7.266], [9.87, 7.271, 6.301], [5.81, 10.337, 10.88], [6.072, 2.249, 0.944], [3.082, 6.336, 10.39], [10.238, 1.983, 8.253], [1.924, 3.107, 9.154], [6.051, 0.069, 5.797], [8.89, 8.506, 3.835], [10.246, 3.934, 6.092], [5.134, 1.556, 8.648], [3.4, 7.516, 7.033], [1.39, 7.416, 4.6], [10.593, 10.016, 2.545], [7.317, 5.734, 3.521], [4.05, 2.856, 3.297], [5.861, 9.001, 8.453], [7.161, 2.417, 4.146], [10.771, 1.539, 0.385], [7.538, 2.317, 6.759], [8.52, 10.18, 6.311], [2.936, 10.686, 2.095], [0.412, 4.626, 0.676], [10.094, 4.529, 8.974], [1.9, 7.998, 1.772], [5.73, 6.984, 10.248], [9.768, 1.081, 4.586], [4.85, 3.382, 6.231], [8.32, 4.65, 0.814], [0.22, 9.787, 10.747], [6.589, 7.849, 5.594], [7.752, 5.369, 6.229], [5.445, 6.135, 7.567], [10.027, 3.283, 3.031], [8.267, 1.348, 10.011], [8.28, 8.628, 0.634], [3.458, 8.861, 9.718], [4.633, 4.085, 9.79], [9.923, 5.89, 3.933], [3.071, 0.504, 10.118], [0.862, 9.82, 5.699], [4.276, 5.931, 4.512], [2.876, 2.802, 0.813], [4.717, 7.807, 2.082], [10.483, 6.888, 0.373], [8.702, 6.765, 9.309], [0.304, 8.009, 8.679], [4.028, 8.632, 4.738], [5.172, 5.081, 1.501], [1.192, 1.895, 3.18], [8.213, 0.282, 1.864], [9.019, 9.816, 8.967], [1.177, 5.444, 7.212], [2.504, 5.386, 2.197], [5.584, 10.81, 2.995], [0.702, 10.707, 8.267]], "Sn": [[9.753, 8.355, 10.136], [4.544, 10.508, 9.064], [0.61, 3.519, 7.726], [0.426, 5.804, 5.351], [3.667, 2.366, 9.885], [10.197, 0.51, 9.65], [0.171, 2.614, 4.822], [7.909, 0.959, 5.381], [8.298, 6.843, 4.915], [1.491, 6.396, 0.727], [4.307, 7.301, 8.778]], "Zn": [[2.402, 8.701, 5.933], [2.986, 7.416, 3.367], [4.621, 9.84, 1.604], [10.433, 6.33, 8.045], [1.685, 9.436, 9.338], [5.284, 4.147, 7.949], [5.866, 1.854, 2.883], [6.841, 9.379, 6.816], [1.883, 0.402, 6.721], [6.889, 3.8, 5.539], [0.021, 8.875, 4.132], [7.436, 6.037, 8.016], [1.357, 9.858, 1.454], [1.054, 2.935, 0.008], [5.626, 6.331, 3.133], [8.735, 4.687, 2.757], [0.857, 4.159, 2.591], [6.767, 8.66, 10.295], [4.673, 1.417, 6.568], [3.561, 4.093, 4.94]]}}, "run_times": ["melt and quench on the learned potential PET-MAD-S 1.6 (with VASP's single points, to correct its pressure), 6 runs (101 to 103 atoms): 1,958 to 4,802 s each on 16 vCPUs (AMD EPYC, Intel Xeon).", "r²SCAN+rVV10 relaxation in VASP, 6 runs (101 to 103 atoms): 630 to 2,964 s each on 16 vCPUs (AMD EPYC, Intel Xeon).", "r²SCAN response to a field in VASP, 4 runs (101 to 103 atoms): 3,022 to 4,327 s each on 16 vCPUs (AMD EPYC).", "r²SCAN+rVV10 force constants in VASP, 4 runs (101 to 103 atoms): 1,613 to 2,412 s each on 16 vCPUs (AMD EPYC, Intel Xeon).", "r²SCAN+rVV10 elastic constants in VASP, 6 runs (101 to 103 atoms): 2,625 to 3,813 s each on 16 vCPUs (AMD EPYC, Intel Xeon).", "HSE06 levels in VASP, 4 runs (101 to 103 atoms): 305 to 472 s each on 16 vCPUs (AMD EPYC).", "r²SCAN optical spectrum in VASP, 4 runs (101 to 103 atoms): 2,181 to 2,426 s each on 16 vCPUs (AMD EPYC)."]}